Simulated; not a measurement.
{"material": "amorphous Sr₀.₇Nb₀.₃O₁.₄₅ on GaN", "family": "amorphous insulators on GaN and silicon carbide", "design": {"channel": "GaN", "host": "Sr", "guest": "Nb", "share": 0.3, "nitrogen": 0}, "what": "one periodic stack of amorphous Sr₀.₇Nb₀.₃O₁.₄₅ and GaN(0001), with two interfaces", "formula": "Ga120Nb12Sr28H18N120O67", "method": "Quenched from the melt with the learned potential PET-MAD, and partly relaxed in r²SCAN with the channel's inner planes held. The barriers use this stack's line-up, HSE06 edges for the channel, and dielectric-dependent PBE0 edges for the vibrating glass. The channel is two mirrored halves, whose backs are capped with hydrogen and face each other across a gap.", "check_against_measurements": {"summary": "Barriers for holes were compared with 18 photoemission values from three groups, mostly of simple oxides on GaN. A change of insulator within one group's values was 0.63 eV off, against 1.03 eV for predicting no change, but among the metal oxides alone it was hardly better than predicting no change. Barriers for electrons failed the same check (1.6 eV off, no better than no change), and oxynitrides, the interface's own dipole and the other properties are unchecked.", "properties": {"barrier for holes": {"bar": "missed, with an error in a change of 0.63 eV, where 0.5 was allowed and predicting no change gives 1.03", "least_change_taken_as_resolved": "0.65 eV"}}, "failed": {"barrier for electrons": "an error in a change of 1.63 eV, against a bar of 0.50 and 1.60 for predicting no change"}}, "known_limit": "Against 12 measured cases on GaN and SiC, ten of this method's conduction edges were within about 0.8 eV, as often high as low. MgO's was about 3 eV too low, and that of an oxide of Al and Ti 1.5 eV too high. So a change in the barrier for electrons between insulators was no better than predicting none.", "caveats": ["By our own rule, a cell is partly crystallised if its cations' strongest Bragg peak is over half a perfect crystal's. Glassy ones have 0.15 to 0.4 of it, and some lie between.", "The hybrid's gaps of these glasses can miss those of real films by about 2 eV either way. Silica's is 9.9 eV against a measured 8.9 (Afanas'ev and Stesmans, 2000), and MgO's barriers on GaN are 2.3 eV for holes and 0.1 for electrons, against a measured 1.2 and 2.8 (Supardan and colleagues, 2019)."], "quench_ps": 13.8, "partly_crystallised": false, "strongest_bragg_peak_of_the_cations": 0.292, "barriers_ev": {"electrons": 1.383, "holes": 0.932}, "r2scan_gap_at_one_k_point_ev": 2.087, "largest_force_left_ev_angstrom": 0.122, "structure_from_learned_potential": {"lattice_angstrom": [[9.567, 5.524, 0.0], [-9.567, 5.524, 0.0], [0.0, 0.0, 48.307]], "sites_fractional": [["Ga", 0.0023, 0.5074, 0.5712], ["Ga", 0.1622, 0.8295, 0.5828], ["Ga", 0.0011, 0.0035, 0.5831], ["Ga", 0.1711, 0.3539, 0.5809], ["Ga", 0.3186, 0.6447, 0.5789], ["Ga", 0.3295, 0.1667, 0.5811], ["Ga", 0.5045, 0.4988, 0.5813], ["Ga", 0.6659, 0.8358, 0.5791], ["Ga", 0.4964, 0.0016, 0.5839], ["Ga", 0.6791, 0.3371, 0.5839], ["Ga", 0.8333, 0.6721, 0.5817], ["Ga", 0.828, 0.1622, 0.5826], ["N", 0.1703, 0.671, 0.5649], ["N", 0.3279, 0.9983, 0.5686], ["N", 0.1646, 0.1771, 0.5693], ["N", 0.3433, 0.4969, 0.565], ["N", 0.4899, 0.8264, 0.5699], ["N", 0.5057, 0.3319, 0.5696], ["N", 0.6658, 0.6674, 0.5672], ["N", 0.8348, 0.001, 0.5676], ["N", 0.6645, 0.1644, 0.5683], ["N", 0.8341, 0.507, 0.5669], ["N", 0.0001, 0.8369, 0.5683], ["N", 0.9963, 0.3346, 0.5673], ["Ga", 0.1693, 0.67, 0.5252], ["Ga", 0.3329, 0.9995, 0.5281], ["Ga", 0.1662, 0.1677, 0.5281], ["Ga", 0.335, 0.4993, 0.5258], ["Ga", 0.4986, 0.8333, 0.528], ["Ga", 0.5009, 0.3329, 0.5282], ["Ga", 0.6662, 0.6664, 0.5271], ["Ga", 0.8345, 0.0005, 0.5274], ["Ga", 0.6661, 0.1662, 0.5281], ["Ga", 0.8302, 0.5005, 0.5262], ["Ga", 0.0002, 0.834, 0.5279], ["Ga", 0.9992, 0.3305, 0.5263], ["N", 0.0, 0.5, 0.5138], ["N", 0.1667, 0.8333, 0.5138], ["N", 0.0, 0.0, 0.5138], ["N", 0.1667, 0.3333, 0.5138], ["N", 0.3333, 0.6667, 0.5138], ["N", 0.3333, 0.1667, 0.5138], ["N", 0.5, 0.5, 0.5138], ["N", 0.6667, 0.8333, 0.5138], ["N", 0.5, 0.0, 0.5138], ["N", 0.6667, 0.3333, 0.5138], ["N", 0.8333, 0.6667, 0.5138], ["N", 0.8333, 0.1667, 0.5138], ["Ga", 0.0, 0.5, 0.4733], ["Ga", 0.1667, 0.8333, 0.4733], ["Ga", 0.0, 0.0, 0.4733], ["Ga", 0.1667, 0.3333, 0.4733], ["Ga", 0.3333, 0.6667, 0.4733], ["Ga", 0.3333, 0.1667, 0.4733], ["Ga", 0.5, 0.5, 0.4733], ["Ga", 0.6667, 0.8333, 0.4733], ["Ga", 0.5, 0.0, 0.4733], ["Ga", 0.6667, 0.3333, 0.4733], ["Ga", 0.8333, 0.6667, 0.4733], ["Ga", 0.8333, 0.1667, 0.4733], ["N", 0.1667, 0.6667, 0.46], ["N", 0.3333, 1.0, 0.46], ["N", 0.1667, 0.1667, 0.46], ["N", 0.3333, 0.5, 0.46], ["N", 0.5, 0.8333, 0.46], ["N", 0.5, 0.3333, 0.46], ["N", 0.6667, 0.6667, 0.46], ["N", 0.8333, 1.0, 0.46], ["N", 0.6667, 0.1667, 0.46], ["N", 0.8333, 0.5, 0.46], ["N", 0.0, 0.8333, 0.46], ["N", 1.0, 0.3333, 0.46], ["Ga", 0.1667, 0.6667, 0.4195], ["Ga", 0.3333, 1.0, 0.4195], ["Ga", 0.1667, 0.1667, 0.4195], ["Ga", 0.3333, 0.5, 0.4195], ["Ga", 0.5, 0.8333, 0.4195], ["Ga", 0.5, 0.3333, 0.4195], ["Ga", 0.6667, 0.6667, 0.4195], ["Ga", 0.8333, 1.0, 0.4195], ["Ga", 0.6667, 0.1667, 0.4195], ["Ga", 0.8333, 0.5, 0.4195], ["Ga", 0.0, 0.8333, 0.4195], ["Ga", 1.0, 0.3333, 0.4195], ["N", 0.0, 0.5, 0.4063], ["N", 0.1667, 0.8333, 0.4063], ["N", 0.0, 0.0, 0.4063], ["N", 0.1667, 0.3333, 0.4063], ["N", 0.3333, 0.6667, 0.4063], ["N", 0.3333, 0.1667, 0.4063], ["N", 0.5, 0.5, 0.4063], ["N", 0.6667, 0.8333, 0.4063], ["N", 0.5, 0.0, 0.4063], ["N", 0.6667, 0.3333, 0.4063], ["N", 0.8333, 0.6667, 0.4063], ["N", 0.8333, 0.1667, 0.4063], ["Ga", 0.0, 0.5, 0.3658], ["Ga", 0.1667, 0.8333, 0.3658], ["Ga", 0.0, 0.0, 0.3658], ["Ga", 0.1667, 0.3333, 0.3658], ["Ga", 0.3333, 0.6667, 0.3658], ["Ga", 0.3333, 0.1667, 0.3658], ["Ga", 0.5, 0.5, 0.3658], ["Ga", 0.6667, 0.8333, 0.3658], ["Ga", 0.5, 0.0, 0.3658], ["Ga", 0.6667, 0.3333, 0.3658], ["Ga", 0.8333, 0.6667, 0.3658], ["Ga", 0.8333, 0.1667, 0.3658], ["N", 0.1667, 0.6667, 0.3525], ["N", 0.3333, 1.0, 0.3525], ["N", 0.1667, 0.1667, 0.3525], ["N", 0.3333, 0.5, 0.3525], ["N", 0.5, 0.8333, 0.3525], ["N", 0.5, 0.3333, 0.3525], ["N", 0.6667, 0.6667, 0.3525], ["N", 0.8333, 1.0, 0.3525], ["N", 0.6667, 0.1667, 0.3525], ["N", 0.8333, 0.5, 0.3525], ["N", 0.0, 0.8333, 0.3525], ["N", 1.0, 0.3333, 0.3525], ["H", 0.3333, 1.0, 0.3314], ["H", 0.1667, 0.1667, 0.3314], ["H", 0.3333, 0.5, 0.3314], ["H", 0.5, 0.8333, 0.3314], ["H", 0.6667, 0.6667, 0.3314], ["H", 0.6667, 0.1667, 0.3314], ["H", 0.8333, 0.5, 0.3314], ["H", 0.0, 0.8333, 0.3314], ["H", 1.0, 0.3333, 0.3314], ["Ga", 0.9979, 0.497, 0.0001], ["Ga", 0.1617, 0.8246, 0.9998], ["Ga", 0.0128, 0.0046, 0.9978], ["Ga", 0.1646, 0.3303, 0.9994], ["Ga", 0.3289, 0.6594, 0.0024], ["Ga", 0.3416, 0.1738, 0.9975], ["Ga", 0.5051, 0.5054, 0.9994], ["Ga", 0.6704, 0.8363, 0.0009], ["Ga", 0.4939, 0.9968, 0.0], ["Ga", 0.6663, 0.3351, 0.0081], ["Ga", 0.8353, 0.6706, 0.9997], ["Ga", 0.8354, 0.1668, 0.9959], ["N", 0.1645, 0.6617, 0.0141], ["N", 0.3291, 0.9977, 0.0119], ["N", 0.1752, 0.1694, 0.0132], ["N", 0.336, 0.4974, 0.0134], ["N", 0.4997, 0.8331, 0.0131], ["N", 0.5021, 0.3392, 0.0143], ["N", 0.6696, 0.6704, 0.0133], ["N", 0.8392, 0.0031, 0.0115], ["N", 0.664, 0.1641, 0.0119], ["N", 0.833, 0.5027, 0.0141], ["N", 0.001, 0.833, 0.0133], ["N", 0.9951, 0.33, 0.0131], ["Ga", 0.1662, 0.6663, 0.0542], ["Ga", 0.3321, 1.0, 0.053], ["Ga", 0.1677, 0.1668, 0.0531], ["Ga", 0.3333, 0.4986, 0.0537], ["Ga", 0.5002, 0.8332, 0.0539], ["Ga", 0.4975, 0.3337, 0.0547], ["Ga", 0.6671, 0.6669, 0.0537], ["Ga", 0.8356, 0.0013, 0.0526], ["Ga", 0.6672, 0.1642, 0.054], ["Ga", 0.8356, 0.5027, 0.0547], ["Ga", 0.0004, 0.8342, 0.0534], ["Ga", 0.9993, 0.3324, 0.0531], ["N", 0.0, 0.5, 0.067], ["N", 0.1667, 0.8333, 0.067], ["N", 0.0, 0.0, 0.067], ["N", 0.1667, 0.3333, 0.067], ["N", 0.3333, 0.6667, 0.067], ["N", 0.3333, 0.1667, 0.067], ["N", 0.5, 0.5, 0.067], ["N", 0.6667, 0.8333, 0.067], ["N", 0.5, 0.0, 0.067], ["N", 0.6667, 0.3333, 0.067], ["N", 0.8333, 0.6667, 0.067], ["N", 0.8333, 0.1667, 0.067], ["Ga", 0.0, 0.5, 0.1075], ["Ga", 0.1667, 0.8333, 0.1075], ["Ga", 0.0, 0.0, 0.1075], ["Ga", 0.1667, 0.3333, 0.1075], ["Ga", 0.3333, 0.6667, 0.1075], ["Ga", 0.3333, 0.1667, 0.1075], ["Ga", 0.5, 0.5, 0.1075], ["Ga", 0.6667, 0.8333, 0.1075], ["Ga", 0.5, 0.0, 0.1075], ["Ga", 0.6667, 0.3333, 0.1075], ["Ga", 0.8333, 0.6667, 0.1075], ["Ga", 0.8333, 0.1667, 0.1075], ["N", 0.1667, 0.6667, 0.1208], ["N", 0.3333, 1.0, 0.1208], ["N", 0.1667, 0.1667, 0.1208], ["N", 0.3333, 0.5, 0.1208], ["N", 0.5, 0.8333, 0.1208], ["N", 0.5, 0.3333, 0.1208], ["N", 0.6667, 0.6667, 0.1208], ["N", 0.8333, 1.0, 0.1208], ["N", 0.6667, 0.1667, 0.1208], ["N", 0.8333, 0.5, 0.1208], ["N", 0.0, 0.8333, 0.1208], ["N", 1.0, 0.3333, 0.1208], ["Ga", 0.1667, 0.6667, 0.1613], ["Ga", 0.3333, 1.0, 0.1613], ["Ga", 0.1667, 0.1667, 0.1613], ["Ga", 0.3333, 0.5, 0.1613], ["Ga", 0.5, 0.8333, 0.1613], ["Ga", 0.5, 0.3333, 0.1613], ["Ga", 0.6667, 0.6667, 0.1613], ["Ga", 0.8333, 1.0, 0.1613], ["Ga", 0.6667, 0.1667, 0.1613], ["Ga", 0.8333, 0.5, 0.1613], ["Ga", 0.0, 0.8333, 0.1613], ["Ga", 1.0, 0.3333, 0.1613], ["N", 0.0, 0.5, 0.1745], ["N", 0.1667, 0.8333, 0.1745], ["N", 0.0, 0.0, 0.1745], ["N", 0.1667, 0.3333, 0.1745], ["N", 0.3333, 0.6667, 0.1745], ["N", 0.3333, 0.1667, 0.1745], ["N", 0.5, 0.5, 0.1745], ["N", 0.6667, 0.8333, 0.1745], ["N", 0.5, 0.0, 0.1745], ["N", 0.6667, 0.3333, 0.1745], ["N", 0.8333, 0.6667, 0.1745], ["N", 0.8333, 0.1667, 0.1745], ["Ga", 0.0, 0.5, 0.2151], ["Ga", 0.1667, 0.8333, 0.2151], ["Ga", 0.0, 0.0, 0.2151], ["Ga", 0.1667, 0.3333, 0.2151], ["Ga", 0.3333, 0.6667, 0.2151], ["Ga", 0.3333, 0.1667, 0.2151], ["Ga", 0.5, 0.5, 0.2151], ["Ga", 0.6667, 0.8333, 0.2151], ["Ga", 0.5, 0.0, 0.2151], ["Ga", 0.6667, 0.3333, 0.2151], ["Ga", 0.8333, 0.6667, 0.2151], ["Ga", 0.8333, 0.1667, 0.2151], ["N", 0.1667, 0.6667, 0.2283], ["N", 0.3333, 1.0, 0.2283], ["N", 0.1667, 0.1667, 0.2283], ["N", 0.3333, 0.5, 0.2283], ["N", 0.5, 0.8333, 0.2283], ["N", 0.5, 0.3333, 0.2283], ["N", 0.6667, 0.6667, 0.2283], ["N", 0.8333, 1.0, 0.2283], ["N", 0.6667, 0.1667, 0.2283], ["N", 0.8333, 0.5, 0.2283], ["N", 0.0, 0.8333, 0.2283], ["N", 1.0, 0.3333, 0.2283], ["H", 0.3333, 1.0, 0.2494], ["H", 0.1667, 0.1667, 0.2494], ["H", 0.3333, 0.5, 0.2494], ["H", 0.5, 0.8333, 0.2494], ["H", 0.6667, 0.6667, 0.2494], ["H", 0.6667, 0.1667, 0.2494], ["H", 0.8333, 0.5, 0.2494], ["H", 0.0, 0.8333, 0.2494], ["H", 1.0, 0.3333, 0.2494], ["O", 0.1528, 0.3323, 0.9629], ["Sr", 0.5049, 0.9953, 0.8255], ["Sr", 0.8671, 0.9871, 0.9331], ["O", 0.1766, 0.4927, 0.7889], ["O", 0.3556, 0.7087, 0.7184], ["O", 0.7668, 0.1975, 0.8933], ["Sr", 0.3142, 0.4665, 0.6577], ["O", 0.0284, 0.5688, 0.9089], ["Sr", 0.2364, 0.0006, 0.9374], ["O", 0.077, 0.9981, 0.6743], ["O", 0.5038, 0.5145, 0.6207], ["O", 0.4459, 0.0779, 0.9034], ["O", 0.2917, 0.336, 0.8161], ["Sr", 0.3358, 0.7809, 0.6395], ["O", 0.6286, 0.4356, 0.7284], ["O", 0.339, 0.253, 0.6712], ["O", 0.6856, 0.8473, 0.6178], ["Sr", 0.525, 0.2108, 0.6446], ["O", 0.9525, 0.3225, 0.8511], ["O", 0.993, 0.6686, 0.8454], ["O", 0.413, 0.473, 0.7044], ["O", 0.2987, 0.0146, 0.849], ["O", 0.8374, 0.6741, 0.9611], ["Sr", 0.9873, 0.7667, 0.6543], ["Nb", 0.4591, 0.3273, 0.7095], ["O", 0.47, 0.1665, 0.8001], ["O", 0.7331, 0.3619, 0.6199], ["O", 0.2054, 0.4372, 0.9021], ["O", 0.4056, 0.2027, 0.9618], ["O", 0.3355, 0.2286, 0.7375], ["Sr", 0.1747, 0.3138, 0.8618], ["O", 0.4864, 0.0035, 0.6213], ["Sr", 0.4864, 0.9625, 0.7058], ["Nb", 0.9862, 0.6582, 0.9377], ["Sr", 0.2306, 0.0966, 0.8014], ["O", 0.1412, 0.7842, 0.9619], ["O", 0.3351, 0.659, 0.9635], ["Sr", 0.7398, 0.8781, 0.8073], ["O", 0.0285, 0.1769, 0.7341], ["Nb", 0.402, 0.1569, 0.8749], ["Sr", 0.5602, 0.414, 0.8126], ["O", 0.0335, 0.8121, 0.9137], ["O", 0.5136, 0.1931, 0.697], ["O", 0.2715, 0.8467, 0.6825], ["Sr", 0.5827, 0.6943, 0.8729], ["O", 0.7864, 0.2088, 0.7539], ["Sr", 0.9693, 0.4006, 0.6343], ["Sr", 0.2316, 0.4147, 0.7425], ["Sr", 0.83, 0.4441, 0.8742], ["O", 0.0232, 0.9998, 0.6212], ["Sr", 0.3253, 0.3586, 0.9325], ["O", 0.8551, 0.1723, 0.6192], ["O", 0.0291, 0.7127, 0.7075], ["O", 0.5358, 0.4931, 0.9043], ["Nb", 0.6474, 0.6874, 0.638], ["O", 0.8096, 0.1584, 0.9584], ["O", 0.3568, 0.9613, 0.7451], ["O", 0.9682, 0.5051, 0.9633], ["O", 0.4739, 0.5541, 0.7834], ["Nb", 0.9135, 0.6923, 0.8135], ["O", 0.0275, 0.7378, 0.7803], ["O", 0.6605, 0.9339, 0.8589], ["O", 0.8103, 0.4956, 0.7978], ["O", 0.5365, 0.5244, 0.9612], ["O", 0.7387, 0.0108, 0.7029], ["Sr", 0.9164, 0.3407, 0.8017], ["O", 0.0462, 0.0111, 0.9612], ["Nb", 0.1739, 0.6617, 0.7024], ["O", 0.7317, 0.6649, 0.8269], ["O", 0.7562, 0.7384, 0.6703], ["Nb", 0.3452, 0.5493, 0.8082], ["Nb", 0.1741, 0.134, 0.6476], ["O", 0.7649, 0.1136, 0.8212], ["Sr", 0.2385, 0.6411, 0.8833], ["O", 0.7995, 0.6702, 0.6191], ["Nb", 0.8159, 0.1241, 0.8625], ["Sr", 0.5481, 0.187, 0.756], ["Sr", 0.8825, 0.5537, 0.7447], ["Nb", 0.8371, 0.0872, 0.7368], ["O", 0.7436, 0.7562, 0.9119], ["O", 0.0987, 0.2494, 0.6491], ["O", 0.6497, 0.8316, 0.9614], ["Sr", 0.5905, 0.7131, 0.7088], ["O", 0.3134, 0.1656, 0.6192], ["O", 0.5633, 0.3053, 0.8597], ["O", 0.1325, 0.762, 0.6178], ["O", 0.3569, 0.5682, 0.8481], ["Sr", 0.633, 0.2063, 0.9368], ["Nb", 0.6704, 0.5882, 0.9309], ["Sr", 0.0388, 0.9066, 0.8679], ["O", 0.4617, 0.7814, 0.9099], ["O", 0.9803, 0.8967, 0.8179], ["Sr", 0.846, 0.0238, 0.6537], ["O", 0.2097, 0.5086, 0.6089], ["O", 0.95, 0.079, 0.8751], ["Sr", 0.2499, 0.7419, 0.7691], ["O", 0.2586, 0.176, 0.8911], ["O", 0.0904, 0.5373, 0.7337], ["O", 0.4149, 0.7551, 0.805], ["O", 0.5046, 0.7028, 0.6599], ["Nb", 0.481, 0.8098, 0.947], ["O", 0.7716, 0.4937, 0.9223], ["Sr", 0.1811, 0.9771, 0.7171], ["O", 0.7749, 0.9284, 0.7578], ["O", 0.4783, 0.971, 0.9601], ["O", 0.1412, 0.5517, 0.6709], ["Sr", 0.0085, 0.3599, 0.932]]}, "structure_after_r2scan": {"lattice_angstrom": [[9.567, 5.524, 0.0], [-9.567, 5.524, 0.0], [0.0, 0.0, 48.307]], "sites_fractional": [["Ga", 0.0034, 0.5075, 0.5721], ["Ga", 0.1621, 0.8284, 0.5827], ["Ga", 0.0019, 0.0028, 0.5832], ["Ga", 0.1712, 0.3526, 0.5806], ["Ga", 0.3194, 0.6444, 0.5789], ["Ga", 0.3299, 0.1661, 0.5812], ["Ga", 0.5048, 0.4983, 0.5814], ["Ga", 0.6662, 0.8348, 0.5795], ["Ga", 0.4965, 0.0008, 0.584], ["Ga", 0.6786, 0.336, 0.5838], ["Ga", 0.8332, 0.6713, 0.5819], ["Ga", 0.8287, 0.1617, 0.5825], ["N", 0.1711, 0.6704, 0.5649], ["N", 0.3281, 0.998, 0.5686], ["N", 0.1649, 0.1761, 0.5693], ["N", 0.3433, 0.4963, 0.565], ["N", 0.4908, 0.826, 0.5699], ["N", 0.5055, 0.3313, 0.5695], ["N", 0.666, 0.667, 0.5673], ["N", 0.8351, 0.0, 0.5678], ["N", 0.6648, 0.1637, 0.5683], ["N", 0.8348, 0.5064, 0.5671], ["N", 0.0002, 0.8364, 0.5684], ["N", 0.9968, 0.3343, 0.5673], ["Ga", 0.1692, 0.6698, 0.5253], ["Ga", 0.3329, 0.9994, 0.5282], ["Ga", 0.1662, 0.1675, 0.5281], ["Ga", 0.3352, 0.4994, 0.5258], ["Ga", 0.4987, 0.8333, 0.5281], ["Ga", 0.5009, 0.3329, 0.5283], ["Ga", 0.6662, 0.6664, 0.5272], ["Ga", 0.8345, 0.0003, 0.5275], ["Ga", 0.666, 0.1661, 0.5281], ["Ga", 0.8305, 0.5007, 0.5265], ["Ga", 0.0001, 0.834, 0.528], ["Ga", 0.9991, 0.3307, 0.5264], ["N", 0.0, 0.5, 0.5138], ["N", 0.1667, 0.8333, 0.5138], ["N", 0.0, 0.0, 0.5138], ["N", 0.1667, 0.3333, 0.5138], ["N", 0.3333, 0.6667, 0.5138], ["N", 0.3333, 0.1667, 0.5138], ["N", 0.5, 0.5, 0.5138], ["N", 0.6667, 0.8333, 0.5138], ["N", 0.5, 0.0, 0.5138], ["N", 0.6667, 0.3333, 0.5138], ["N", 0.8333, 0.6667, 0.5138], ["N", 0.8333, 0.1667, 0.5138], ["Ga", 0.0, 0.5, 0.4733], ["Ga", 0.1667, 0.8333, 0.4733], ["Ga", 0.0, 0.0, 0.4733], ["Ga", 0.1667, 0.3333, 0.4733], ["Ga", 0.3333, 0.6667, 0.4733], ["Ga", 0.3333, 0.1667, 0.4733], ["Ga", 0.5, 0.5, 0.4733], ["Ga", 0.6667, 0.8333, 0.4733], ["Ga", 0.5, 0.0, 0.4733], ["Ga", 0.6667, 0.3333, 0.4733], ["Ga", 0.8333, 0.6667, 0.4733], ["Ga", 0.8333, 0.1667, 0.4733], ["N", 0.1667, 0.6667, 0.46], ["N", 0.3333, 1.0, 0.46], ["N", 0.1667, 0.1667, 0.46], ["N", 0.3333, 0.5, 0.46], ["N", 0.5, 0.8333, 0.46], ["N", 0.5, 0.3333, 0.46], ["N", 0.6667, 0.6667, 0.46], ["N", 0.8333, 1.0, 0.46], ["N", 0.6667, 0.1667, 0.46], ["N", 0.8333, 0.5, 0.46], ["N", 0.0, 0.8333, 0.46], ["N", 1.0, 0.3333, 0.46], ["Ga", 0.1667, 0.6667, 0.4195], ["Ga", 0.3333, 1.0, 0.4195], ["Ga", 0.1667, 0.1667, 0.4195], ["Ga", 0.3333, 0.5, 0.4195], ["Ga", 0.5, 0.8333, 0.4195], ["Ga", 0.5, 0.3333, 0.4195], ["Ga", 0.6667, 0.6667, 0.4195], ["Ga", 0.8333, 1.0, 0.4195], ["Ga", 0.6667, 0.1667, 0.4195], ["Ga", 0.8333, 0.5, 0.4195], ["Ga", 0.0, 0.8333, 0.4195], ["Ga", 1.0, 0.3333, 0.4195], ["N", 0.0, 0.5, 0.4063], ["N", 0.1667, 0.8333, 0.4063], ["N", 0.0, 0.0, 0.4063], ["N", 0.1667, 0.3333, 0.4063], ["N", 0.3333, 0.6667, 0.4063], ["N", 0.3333, 0.1667, 0.4063], ["N", 0.5, 0.5, 0.4063], ["N", 0.6667, 0.8333, 0.4063], ["N", 0.5, 0.0, 0.4063], ["N", 0.6667, 0.3333, 0.4063], ["N", 0.8333, 0.6667, 0.4063], ["N", 0.8333, 0.1667, 0.4063], ["Ga", 0.0, 0.5, 0.3658], ["Ga", 0.1667, 0.8333, 0.3658], ["Ga", 0.0, 0.0, 0.3658], ["Ga", 0.1667, 0.3333, 0.3658], ["Ga", 0.3333, 0.6667, 0.3658], ["Ga", 0.3333, 0.1667, 0.3658], ["Ga", 0.5, 0.5, 0.3658], ["Ga", 0.6667, 0.8333, 0.3658], ["Ga", 0.5, 0.0, 0.3658], ["Ga", 0.6667, 0.3333, 0.3658], ["Ga", 0.8333, 0.6667, 0.3658], ["Ga", 0.8333, 0.1667, 0.3658], ["N", 0.1667, 0.6667, 0.3525], ["N", 0.3333, 1.0, 0.3525], ["N", 0.1667, 0.1667, 0.3525], ["N", 0.3333, 0.5, 0.3525], ["N", 0.5, 0.8333, 0.3525], ["N", 0.5, 0.3333, 0.3525], ["N", 0.6667, 0.6667, 0.3525], ["N", 0.8333, 1.0, 0.3525], ["N", 0.6667, 0.1667, 0.3525], ["N", 0.8333, 0.5, 0.3525], ["N", 0.0, 0.8333, 0.3525], ["N", 1.0, 0.3333, 0.3525], ["H", 0.3333, 1.0, 0.3314], ["H", 0.1667, 0.1667, 0.3314], ["H", 0.3333, 0.5, 0.3314], ["H", 0.5, 0.8333, 0.3314], ["H", 0.6667, 0.6667, 0.3314], ["H", 0.6667, 0.1667, 0.3314], ["H", 0.8333, 0.5, 0.3314], ["H", 0.0, 0.8333, 0.3314], ["H", 1.0, 0.3333, 0.3314], ["Ga", 0.9977, 0.4967, 0.0001], ["Ga", 0.161, 0.8238, 0.9996], ["Ga", 0.0105, 0.0036, 0.9976], ["Ga", 0.1643, 0.3295, 0.9992], ["Ga", 0.3284, 0.6588, 0.0025], ["Ga", 0.341, 0.1732, 0.9976], ["Ga", 0.5047, 0.5048, 0.9992], ["Ga", 0.6695, 0.8356, 0.0007], ["Ga", 0.4935, 0.9962, 0.9998], ["Ga", 0.666, 0.335, 0.0076], ["Ga", 0.8347, 0.6701, 0.9995], ["Ga", 0.8343, 0.1663, 0.9961], ["N", 0.1643, 0.6616, 0.0142], ["N", 0.3286, 0.9968, 0.0119], ["N", 0.1738, 0.1681, 0.0131], ["N", 0.3357, 0.4968, 0.0134], ["N", 0.4992, 0.8325, 0.0132], ["N", 0.5016, 0.3388, 0.0142], ["N", 0.6692, 0.67, 0.0133], ["N", 0.8378, 0.0024, 0.0116], ["N", 0.6634, 0.1639, 0.012], ["N", 0.8329, 0.5026, 0.014], ["N", 0.0005, 0.8325, 0.0132], ["N", 0.9953, 0.3299, 0.013], ["Ga", 0.1661, 0.6664, 0.0541], ["Ga", 0.3319, 0.9997, 0.0528], ["Ga", 0.1675, 0.1666, 0.0529], ["Ga", 0.3332, 0.4984, 0.0536], ["Ga", 0.5001, 0.8332, 0.0538], ["Ga", 0.4975, 0.3338, 0.0545], ["Ga", 0.6671, 0.667, 0.0536], ["Ga", 0.8353, 0.0011, 0.0525], ["Ga", 0.667, 0.1643, 0.0538], ["Ga", 0.8354, 0.5026, 0.0545], ["Ga", 0.0003, 0.8342, 0.0532], ["Ga", 0.9994, 0.3324, 0.053], ["N", 0.0, 0.5, 0.067], ["N", 0.1667, 0.8333, 0.067], ["N", 0.0, 0.0, 0.067], ["N", 0.1667, 0.3333, 0.067], ["N", 0.3333, 0.6667, 0.067], ["N", 0.3333, 0.1667, 0.067], ["N", 0.5, 0.5, 0.067], ["N", 0.6667, 0.8333, 0.067], ["N", 0.5, 0.0, 0.067], ["N", 0.6667, 0.3333, 0.067], ["N", 0.8333, 0.6667, 0.067], ["N", 0.8333, 0.1667, 0.067], ["Ga", 0.0, 0.5, 0.1075], ["Ga", 0.1667, 0.8333, 0.1075], ["Ga", 0.0, 0.0, 0.1075], ["Ga", 0.1667, 0.3333, 0.1075], ["Ga", 0.3333, 0.6667, 0.1075], ["Ga", 0.3333, 0.1667, 0.1075], ["Ga", 0.5, 0.5, 0.1075], ["Ga", 0.6667, 0.8333, 0.1075], ["Ga", 0.5, 0.0, 0.1075], ["Ga", 0.6667, 0.3333, 0.1075], ["Ga", 0.8333, 0.6667, 0.1075], ["Ga", 0.8333, 0.1667, 0.1075], ["N", 0.1667, 0.6667, 0.1208], ["N", 0.3333, 1.0, 0.1208], ["N", 0.1667, 0.1667, 0.1208], ["N", 0.3333, 0.5, 0.1208], ["N", 0.5, 0.8333, 0.1208], ["N", 0.5, 0.3333, 0.1208], ["N", 0.6667, 0.6667, 0.1208], ["N", 0.8333, 1.0, 0.1208], ["N", 0.6667, 0.1667, 0.1208], ["N", 0.8333, 0.5, 0.1208], ["N", 0.0, 0.8333, 0.1208], ["N", 1.0, 0.3333, 0.1208], ["Ga", 0.1667, 0.6667, 0.1613], ["Ga", 0.3333, 1.0, 0.1613], ["Ga", 0.1667, 0.1667, 0.1613], ["Ga", 0.3333, 0.5, 0.1613], ["Ga", 0.5, 0.8333, 0.1613], ["Ga", 0.5, 0.3333, 0.1613], ["Ga", 0.6667, 0.6667, 0.1613], ["Ga", 0.8333, 1.0, 0.1613], ["Ga", 0.6667, 0.1667, 0.1613], ["Ga", 0.8333, 0.5, 0.1613], ["Ga", 0.0, 0.8333, 0.1613], ["Ga", 1.0, 0.3333, 0.1613], ["N", 0.0, 0.5, 0.1745], ["N", 0.1667, 0.8333, 0.1745], ["N", 0.0, 0.0, 0.1745], ["N", 0.1667, 0.3333, 0.1745], ["N", 0.3333, 0.6667, 0.1745], ["N", 0.3333, 0.1667, 0.1745], ["N", 0.5, 0.5, 0.1745], ["N", 0.6667, 0.8333, 0.1745], ["N", 0.5, 0.0, 0.1745], ["N", 0.6667, 0.3333, 0.1745], ["N", 0.8333, 0.6667, 0.1745], ["N", 0.8333, 0.1667, 0.1745], ["Ga", 0.0, 0.5, 0.2151], ["Ga", 0.1667, 0.8333, 0.2151], ["Ga", 0.0, 0.0, 0.2151], ["Ga", 0.1667, 0.3333, 0.2151], ["Ga", 0.3333, 0.6667, 0.2151], ["Ga", 0.3333, 0.1667, 0.2151], ["Ga", 0.5, 0.5, 0.2151], ["Ga", 0.6667, 0.8333, 0.2151], ["Ga", 0.5, 0.0, 0.2151], ["Ga", 0.6667, 0.3333, 0.2151], ["Ga", 0.8333, 0.6667, 0.2151], ["Ga", 0.8333, 0.1667, 0.2151], ["N", 0.1667, 0.6667, 0.2283], ["N", 0.3333, 1.0, 0.2283], ["N", 0.1667, 0.1667, 0.2283], ["N", 0.3333, 0.5, 0.2283], ["N", 0.5, 0.8333, 0.2283], ["N", 0.5, 0.3333, 0.2283], ["N", 0.6667, 0.6667, 0.2283], ["N", 0.8333, 1.0, 0.2283], ["N", 0.6667, 0.1667, 0.2283], ["N", 0.8333, 0.5, 0.2283], ["N", 0.0, 0.8333, 0.2283], ["N", 1.0, 0.3333, 0.2283], ["H", 0.3333, 1.0, 0.2494], ["H", 0.1667, 0.1667, 0.2494], ["H", 0.3333, 0.5, 0.2494], ["H", 0.5, 0.8333, 0.2494], ["H", 0.6667, 0.6667, 0.2494], ["H", 0.6667, 0.1667, 0.2494], ["H", 0.8333, 0.5, 0.2494], ["H", 0.0, 0.8333, 0.2494], ["H", 1.0, 0.3333, 0.2494], ["O", 0.1532, 0.3284, 0.9628], ["Sr", 0.5052, 0.9856, 0.8253], ["Sr", 0.861, 0.9873, 0.9322], ["O", 0.1933, 0.4825, 0.7856], ["O", 0.3411, 0.7009, 0.7201], ["O", 0.773, 0.1943, 0.8935], ["Sr", 0.31, 0.464, 0.6569], ["O", 0.0274, 0.5636, 0.9093], ["Sr", 0.2278, 0.9997, 0.9373], ["O", 0.0896, 0.9958, 0.6748], ["O", 0.5029, 0.5132, 0.6204], ["O", 0.4354, 0.0619, 0.9041], ["O", 0.3033, 0.3364, 0.8164], ["Sr", 0.3339, 0.7772, 0.6395], ["O", 0.6229, 0.4592, 0.7237], ["O", 0.3452, 0.2571, 0.6703], ["O", 0.6819, 0.8441, 0.6181], ["Sr", 0.5249, 0.2083, 0.6452], ["O", 0.9471, 0.3112, 0.8497], ["O", 0.0147, 0.6616, 0.8447], ["O", 0.3851, 0.4583, 0.7048], ["O", 0.2974, 0.008, 0.8488], ["O", 0.8349, 0.6692, 0.9612], ["Sr", 0.9887, 0.7639, 0.6548], ["Nb", 0.4501, 0.3243, 0.7089], ["O", 0.4776, 0.164, 0.8005], ["O", 0.7309, 0.3592, 0.6199], ["O", 0.2011, 0.4316, 0.9012], ["O", 0.4016, 0.2002, 0.9617], ["O", 0.3349, 0.2269, 0.7382], ["Sr", 0.1706, 0.3065, 0.8616], ["O", 0.4857, 0.0014, 0.6214], ["Sr", 0.4786, 0.9533, 0.7062], ["Nb", 0.9841, 0.6533, 0.9378], ["Sr", 0.2373, 0.0895, 0.802], ["O", 0.139, 0.7836, 0.9619], ["O", 0.332, 0.6556, 0.9638], ["Sr", 0.698, 0.8257, 0.803], ["O", 0.01, 0.1308, 0.7362], ["Nb", 0.3987, 0.1453, 0.8754], ["Sr", 0.5746, 0.4071, 0.8159], ["O", 0.0304, 0.8052, 0.9134], ["O", 0.513, 0.1932, 0.6986], ["O", 0.2668, 0.8375, 0.6821], ["Sr", 0.5791, 0.6937, 0.8739], ["O", 0.7657, 0.1637, 0.7547], ["Sr", 0.966, 0.3976, 0.6347], ["Sr", 0.1954, 0.3836, 0.7392], ["Sr", 0.8358, 0.4378, 0.8739], ["O", 0.0241, 0.0008, 0.6214], ["Sr", 0.325, 0.3577, 0.9318], ["O", 0.8552, 0.1706, 0.6191], ["O", 0.0265, 0.7117, 0.7081], ["O", 0.5351, 0.4931, 0.9043], ["Nb", 0.6462, 0.6846, 0.6383], ["O", 0.8072, 0.157, 0.9587], ["O", 0.3515, 0.957, 0.7457], ["O", 0.9684, 0.5018, 0.9634], ["O", 0.5192, 0.5735, 0.792], ["Nb", 0.929, 0.6868, 0.8139], ["O", 0.0324, 0.7283, 0.7791], ["O", 0.6433, 0.9319, 0.8615], ["O", 0.8167, 0.4874, 0.7977], ["O", 0.5351, 0.5226, 0.9612], ["O", 0.7331, 0.0032, 0.7012], ["Sr", 0.9123, 0.3222, 0.8007], ["O", 0.0362, 0.0069, 0.9609], ["Nb", 0.1658, 0.6544, 0.7024], ["O", 0.7541, 0.6605, 0.8307], ["O", 0.7556, 0.7331, 0.6705], ["Nb", 0.3539, 0.5386, 0.8086], ["Nb", 0.1747, 0.131, 0.6478], ["O", 0.7641, 0.0932, 0.8208], ["Sr", 0.2328, 0.6379, 0.8824], ["O", 0.8002, 0.6715, 0.6192], ["Nb", 0.8109, 0.112, 0.8619], ["Sr", 0.5434, 0.1801, 0.7556], ["Sr", 0.8771, 0.558, 0.7447], ["Nb", 0.8174, 0.0478, 0.7364], ["O", 0.742, 0.7551, 0.9121], ["O", 0.095, 0.2425, 0.6512], ["O", 0.647, 0.8298, 0.9614], ["Sr", 0.587, 0.6895, 0.7105], ["O", 0.3141, 0.1643, 0.6192], ["O", 0.5657, 0.292, 0.8619], ["O", 0.1315, 0.7593, 0.6176], ["O", 0.3501, 0.565, 0.8476], ["Sr", 0.631, 0.2005, 0.9353], ["Nb", 0.6698, 0.5865, 0.9308], ["Sr", 0.0313, 0.8961, 0.8675], ["O", 0.4556, 0.7724, 0.9103], ["O", 0.9974, 0.8876, 0.8171], ["Sr", 0.8433, 0.0198, 0.6534], ["O", 0.2084, 0.5074, 0.6089], ["O", 0.9437, 0.0655, 0.8742], ["Sr", 0.2538, 0.7306, 0.7686], ["O", 0.2587, 0.1722, 0.891], ["O", 0.0692, 0.5177, 0.7318], ["O", 0.4248, 0.7502, 0.8037], ["O", 0.5039, 0.6967, 0.6604], ["Nb", 0.4771, 0.8057, 0.9471], ["O", 0.7714, 0.4926, 0.9219], ["Sr", 0.1677, 0.9701, 0.7205], ["O", 0.7361, 0.8719, 0.7526], ["O", 0.4777, 0.9686, 0.9604], ["O", 0.1367, 0.547, 0.6706], ["Sr", 0.0075, 0.3556, 0.9319]]}, "definitions": "The barrier for holes is the channel's valence edge less the insulator's, and that for electrons is the insulator's conduction edge less the channel's. By our own rule, the glass's valence edge passes over one filled level for every 20 anions, which in oxides usually puts it 0.2 to 0.7 eV under the highest, and with nitrogen can put it further. Its conduction edge passes over up to as many empty levels that are spread over fewer than ten atoms.", "run_times": ["r²SCAN and HSE06 on the channel's crystal (4 atoms): 11 s on 16 vCPUs (Intel Xeon).", "melt, quench and vibrations of the glass with PET-MAD, 6 runs (98 atoms): 1,514 to 1,613 s each on 4 vCPUs (AMD EPYC).", "r²SCAN relaxation of the glass in the DFT code, 6 runs (98 atoms): 319 to 792 s each on 16 vCPUs (AMD EPYC, Intel Xeon).", "levels of the glass in the DFT code, once with HSE06 and twice with dielectric-dependent PBE0, 6 runs (98 atoms): 214 to 408 s each on 16 vCPUs (AMD EPYC, Intel Xeon).", "melt and quench of the insulator on the channel with PET-MAD, 10 runs (275 atoms): 830 to 1,552 s each on 16 vCPUs (AMD EPYC, Intel Xeon).", "r²SCAN relaxation of the stack in the DFT code, 10 runs (365 atoms): 424 to 785 s each on 16 vCPUs (AMD EPYC, Intel Xeon)."]}